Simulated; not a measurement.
{"formula": "Sr2Mg17", "space_group": "P6_3/mmc", "property": "relaxed structure and formation energy", "method": {"name": "r²SCAN", "program": "dft", "known_error": "On alloys and other crystals with few anions or none in our tests, it missed measured formation enthalpies by 0.05 eV per atom and volumes by 1.5% on average."}, "notes": ["A learned potential took the relaxation's first steps, and DFT finished it. No distortion of lower symmetry was looked for, except any that an order of spins or orbitals brings, so the crystal may be unstable against one.", "The hull is built from a list of measured and predicted phases of these elements, in the same method. Most of those were relaxed by a learned potential and then loosely by DFT, which in a few left the potential's cell as it was.", "The states at the Fermi level are averaged over about 0.1 eV.", "A label such as Sr1 counts that element's sites, in the structure's order.", "The formation energy is relative to fcc Sr (ferromagnetic in r²SCAN, unlike the real metal; the moments lower it by about 8 meV per atom) and hcp Mg."], "values": {"formation_energy_eV_per_atom": -0.053, "energy_above_hull_meV_per_atom": 0, "cohesive_energy_eV_per_atom": 1.77, "band_gap_eV": 0.0, "states_at_fermi_level_per_eV_per_atom": 0.45, "unenhanced_sommerfeld_coefficient_mJ_per_K2_per_mol_of_atoms": 1.07, "density_g_per_cm3": 2.0, "volume_Å3_per_atom": 25.75, "magnetic_order": "none", "dimensions_of_bonding": 3, "is_polar": false, "nearest_neighbours_Å": {"Mg–Mg": 3.03, "Sr–Mg": 3.63}, "neighbours": {"Sr1": "18 Mg (6 at 3.67, 6 at 3.83 and 6 at 4.09 Å)", "Sr2": "20 Mg at 3.63 to 3.97 Å", "Mg1": "13 Mg at 3.03 to 3.46 Å and 1 Sr at 3.63 Å", "Mg2": "10 Mg (8 at 3.04 and 2 at 3.20 Å) and 2 Sr at 3.97 Å [icosahedron]", "Mg3": "10 Mg at 3.04 to 3.46 Å and 2 Sr at 3.67 and 3.73 Å", "Mg4": "9 Mg (4 at 3.04, 4 at 3.18 and 1 at 3.30 Å) and 3 Sr (1 at 3.83, 1 at 3.85 and 1 at 4.09 Å) [distorted icosahedron]"}, "lowest_mixture_of_other_formulas": [{"formula": "SrMg12", "space_group": "I4/mmm", "share_of_atoms": 0.782, "formation_energy_eV_per_atom": -0.033, "structure_is_from": "Alexandria"}, {"formula": "Sr6Mg23", "space_group": "Fm-3m", "share_of_atoms": 0.218, "formation_energy_eV_per_atom": -0.082, "structure_is_from": "the Materials Project"}], "energy_above_that_mixture_meV_per_atom": -9}, "measured": ["Measured at an unlisted temperature: a = 10.535 Å and c = 10.356 Å (Kanda and Carter, Journal of the Less-Common Metals 32, 97, 1973; COD 1521729). The relaxed volume is 1.7% smaller. In the measured cell, the relaxed fractional coordinates put every atom within 0.03 Å of its measured place.", "Measured: volume 26.19 Å³/atom (diffraction)."], "structure": {"cell": {"a": 10.483, "c": 10.28}, "sites": [["Sr", "2b", 0, 0, 0.25], ["Sr", "2c", "1/3", "2/3", 0.25], ["Mg", "4f", "1/3", "2/3", 0.6026], ["Mg", "6g", 0.5, 0, 0], ["Mg", "12j", 0.3682, 0.0389, 0.25], ["Mg", "12k", 0.1657, 0.3314, 0.0201]], "relaxed_in": "r²SCAN", "before_relaxation": {"source": "a measured one from the Crystallography Open Database", "space_group": "P6_3/mmc", "cell": {"a": 10.535, "c": 10.356}, "sites": [["Sr", "2b", 0, 0, 0.25], ["Sr", "2c", "1/3", "2/3", 0.25], ["Mg", "4f", "1/3", "2/3", 0.6041], ["Mg", "6g", 0.5, 0, 0], ["Mg", "12j", 0.3656, 0.0373, 0.25], ["Mg", "12k", 0.1652, 0.3304, 0.0195]]}}, "notes_on_the_results": {"notes": ["Another structure of this formula, one built by analogy with a form of Ba₂Mg₁₇, in space group R-3m, lies 1 meV per atom below the crystal, which counts as a tie, and has nearly the same volume.", "The relaxed crystal is itself among the listed phases, one from the Materials Project, and the Materials Project or the COD lists a sample in its space group.", "No moments survive from a start with parallel spins."]}, "run_times": {"relaxation_and_ground_state": ["The learned potential PET-MAD, first guess at the structure, which DFT may not use (38 atoms): 12 s on 4 vCPUs (AMD EPYC).", "r²SCAN single point, 4 runs (38 atoms): from 17 s (4×4×4 k-mesh, light settings) to 55 s (3×3×3 k-mesh, spin-polarised) on 16 vCPUs, summing to 2.2 min.", "r²SCAN relaxation (38 atoms, 4×4×4 k-mesh, 4 steps): 61 s on 16 vCPUs (AMD EPYC).", "r²SCAN single point with band energies (38 atoms, 4×4×4 k-mesh, bands at 56 k-points): 76 s on 16 vCPUs (Intel Xeon).", "Together these used 73 vCPU-minutes."]}}